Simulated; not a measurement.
{"stack_from_the_bottom_up": "WSi2(110) | 4 atomic planes of TiN(001) | WSi2(110)", "subject": "The electrical resistance and the adhesion of a thin crystalline layer between two conductors, as at the floor of a via in a chip's wiring.", "series": ["Conductors on both sides of 4 atomic planes of TiN(001) (what changes is the conductor, and with it the match of the lattices)", "Liners between two crystals of WSi2(110) (what changes is the liner, which is one sheet, a film of about 1 nm, or a few such films)"], "method": {"structure": "Plane-wave PAW r²SCAN in our DFT code, at 0 K, with a smooth cutoff centred on 510 eV and no spin–orbit coupling. The slab has 276 atoms and 107 Å², with vacuum beyond it and a dipole correction. Its crystals share one plane lattice, at which each bulk was relaxed along the normal. Each lead's outer planes keep that bulk's spacing, and the upper ones move as one block. The rest was relaxed with 10 k-points in the plane and 0.2 eV of Gaussian smearing, without spin.", "search": "The learned potentials PET-MAD-XS and PET-MAD proposed forms, in 450 relaxations and short anneals. Those varied each crystal's translation and twin, and the number of each lead's atoms at its face (by whole formula units), which come from or go to its bulk. 2 of 2 independent searches ended within 0.01 J/m² of PET-MAD's lowest. r²SCAN relaxed 6 forms, and the lowest that kept both leads' crystals whole is given, whose start PET-MAD had put 0.03 J/m² over its own. The faces, their terminations and orientation, and the repeat were chosen, and not searched. The interfaces were kept sharp, so mixing and reaction weren't tried.", "resistance": "Landauer transmission at zero bias between two semi-infinite perfect crystals, from plane-wave PAW DFT in our DFT code, in r²SCAN, PBEsol, LAK (the meta-GGA of Lebeda, Aschebrock and Kümmel) and PBEsol+SOC (with spin–orbit coupling), all on one structure. The junction's potential comes from a slab of 456 atoms, with about 15 Å or more of each crystal, k-points that span 38 Å or more, a Gaussian smearing of 0.1 eV and no search for lower electronic states. Each crystal's potential comes from a bulk run of its own. The plane waves fade out smoothly around 510 eV in r²SCAN, 480 eV in PBEsol, 570 eV in LAK and 480 eV in PBEsol+SOC. The conductance per area, G, is averaged over the electrons' energies at 300 K, with the atoms at rest, and is summed over 50 inequivalent k-points in r²SCAN, on a fixed mesh of 12×8. With G₁ and G₂ the perfect crystals' ballistic conductances, the specific resistance is 1/G − (1/G₁ + 1/G₂)/2, a formula that takes the arriving electrons' directions to be randomised. 1 fΩ m² is 10⁻¹⁵ Ω m².", "adhesion": "The work of adhesion parts two materials. A bare lead is left with a perfect, pure face, for which any atoms come from or go to its bulk, and a film stays on its other side. The stack has the same layers from both ends, so only its upper side was parted. Each half keeps the stack's plane lattice, and was shaken and relaxed by r²SCAN, with no search for reconstructions. The energies are single points with 18 k-points and 0.15 eV of smearing, extrapolated to none, each with a search for lower electronic states, which tries other magnetic orders in r²SCAN only. PBEsol and RPBE use r²SCAN's structures, scaled evenly to their own mean volume of the two leads."}, "checks_and_errors": {"resistance": "This method missed its lab check. On sharp joins of 27 pairs of elemental metals, the main method differed from the resistances measured in cold, mostly sputtered multilayers by a factor of 1.8 on average, with 16 too high, and several off by over threefold. A magnet counted by a quarter of the sum of its two spins' resistances. Without the 4 pairs that mix most in those samples the mean factor was 1.6. Where two pairs' measurements differ by over 75%, it ordered them rightly 83% of the time. Through a layer of h-BN it was many orders of magnitude under the one measurement, whose transferred sheet may not have been in clean contact. We found no usable measurement for a conducting liner, a residue or a compound's join. As a second code, SIESTA with TBtrans repeated 88 of our smaller junctions in PBEsol, on the same structures and by the same formula. Of those, 53 had a liner or residue, and 81 were drawn at random. It gave no result on 2 more. It hadn't finished 2 more. Our DFT code's whole resistance differed from SIESTA's by a median 1.9%, and by at most 17%.", "adhesion": "Works of adhesion missed our lab check, on 12 similar pairs, nearly all with Cu. Clean cells at 0 K differed from the measurements, most of which were made hot, by 99% of their size on average (10 too high).", "our_tests_of_these_stacks": "In 12 stacks, longer leads with refined k-points moved the resistance by under 4%, but by 9% through graphene. In eight, denser k-points moved the work by under 1%. Relaxing 4 Å more of each lead moved the work by up to 3%, and the resistance by up to 4% in six joins and by 5, 9 and 21% through three crystalline films. In 11 such stacks drawn at random, a search of twice the effort from another seed found a form over 0.01 J/m² lower once, by 0.08 J/m². The match matters more: Mo(001) | TiN(001) | Mo(001) had about three times the resistance and twice the adhesion with Mo[100] along TiN[110], atom for atom, as with their cube axes aligned, at 8:9 cells. ", "limits": "The film has no vacancies or grain boundaries, and its atoms are at rest, so it lacks a real film's own resistivity, and its resistance needn't rise with its thickness. A real liner is often amorphous, off its formula or oxidised. A small repeat has no widely spaced misfit dislocations, and fixes the crystals' orientation and strain."}, "layers_in_r²SCAN": {"lower WSi2": {"crystal": "C11b", "surface_cells": 6, "principal_strains_in_the_plane_percent": [1.2, -0.8], "strain_along_the_normal_percent": 0.0}, "TiN": {"crystal": "rock salt", "surface_cells": 12, "principal_strains_in_the_plane_percent": [1.7, -2.3], "height_from_its_lowest_atom_to_its_highest_A": 7.08, "mean_and_largest_distance_of_an_atom_from_its_crystal's_site_A": [0.1, 0.36], "least_angle_between_its_closest_rows_of_metal_or_Si_atoms_and_those_of_the_crystal_below_deg": 3}, "upper WSi2": {"crystal": "C11b", "surface_cells": 6, "principal_strains_in_the_plane_percent": [1.2, -0.8], "strain_along_the_normal_percent": 0.0, "least_angle_between_its_closest_rows_of_metal_or_Si_atoms_and_those_of_the_crystal_below_deg": 3}, "atoms_added_to_the_lower_and_the_upper_lead's_perfect_face": [0, 0]}, "resistance": {"by_method": {"r²SCAN": {"specific_resistance_fOhm_m2": 9.68, "conductance_per_fOhm_m2": 0.05771, "perfect_crystal's_ballistic_conductance_per_fOhm_m2": 0.131, "percent_of_channels_reflected": 55.9, "change_in_the_resistance_on_every_other_k_point_percent": 2.8}, "PBEsol": {"specific_resistance_fOhm_m2": 9.77, "conductance_per_fOhm_m2": 0.05829, "perfect_crystal's_ballistic_conductance_per_fOhm_m2": 0.135, "percent_of_channels_reflected": 56.9, "change_in_the_resistance_on_every_other_k_point_percent": 0.8}, "LAK": {"specific_resistance_fOhm_m2": 9.96, "conductance_per_fOhm_m2": 0.05629, "perfect_crystal's_ballistic_conductance_per_fOhm_m2": 0.128, "percent_of_channels_reflected": 56.1, "change_in_the_resistance_on_every_other_k_point_percent": 3.3}, "PBEsol+SOC": {"specific_resistance_fOhm_m2": 12.8, "conductance_per_fOhm_m2": 0.0486, "perfect_crystal's_ballistic_conductance_per_fOhm_m2": 0.129, "percent_of_channels_reflected": 62.3, "change_in_the_resistance_on_every_other_k_point_percent": -9.3}}, "range_across_methods_as_percent_of_their_mean": 29.6, "what_it_adds_to_a_via_of_10_by_10_nm_in_r²SCAN_ohm": 96.8}, "adhesion": {"TiN | upper WSi2": {"work_of_adhesion_J_m2": {"r²SCAN": 1.38, "PBEsol": 1.54, "RPBE": 0.93}, "work_functions_of_the_parted_faces_in_r²SCAN_eV": {"lower half": 2.8, "upper half": 4.23}}}, "other_low_forms": [{"r²SCAN_energy_over_the_given_form_J_m2": 0.018, "r²SCAN_specific_resistance_fOhm_m2": 14.4, "doubts": ["Some of these results are doubtful; see the notes after them."], "notes_on_the_results": {"doubts": ["In r²SCAN: a crystal has few channels. "]}}], "with_copper_for_comparison": {"Cu(111) | 4 atomic planes of TiN(001) | Cu(111)": {"specific_resistance_fOhm_m2": {"r²SCAN": 2.28, "PBEsol": 2.24, "LAK": 2.31}, "work_of_adhesion_J_m2": {"r²SCAN": 1.35, "PBEsol": 1.46, "RPBE": 0.74}}}, "bonds_and_charges_in_r²SCAN": {"lower WSi2 | TiN": {"spacing_of_the_two_first_layers_A": 2.55, "their_ranges_of_heights_A": [0.72, 0.54], "pairs_of_the_two_materials": {"Si-N": {"shortest_A": 1.97, "within_2.18_A": {"per_nm2": 0.9, "mean_A": 1.97}}, "Si-Ti": {"shortest_A": 2.58, "within_3.07_A": {"per_nm2": 15.0, "mean_A": 2.77}}, "W-N": {"shortest_A": 2.31, "within_2.59_A": {"per_nm2": 2.8, "mean_A": 2.4}}, "W-Ti": {"shortest_A": 2.68, "within_3.48_A": {"per_nm2": 14.1, "mean_A": 3.08}}}, "atoms_at_the_interface": {"lower WSi2": {"W": {"atoms": 6, "mean_bader_charge_e": 0.08}, "Si": {"atoms": 12, "mean_bader_charge_e": -0.16}}, "TiN": {"Ti": {"atoms": 12, "mean_bader_charge_e": 1.79}, "N": {"atoms": 12, "mean_bader_charge_e": -1.72}}}}, "TiN | upper WSi2": {"spacing_of_the_two_first_layers_A": 2.55, "their_ranges_of_heights_A": [0.54, 0.72], "pairs_of_the_two_materials": {"N-Si": {"shortest_A": 1.98, "within_2.18_A": {"per_nm2": 0.9, "mean_A": 1.98}}, "N-W": {"shortest_A": 2.31, "within_2.59_A": {"per_nm2": 2.8, "mean_A": 2.4}}, "Ti-Si": {"shortest_A": 2.58, "within_3.07_A": {"per_nm2": 15.0, "mean_A": 2.77}}, "Ti-W": {"shortest_A": 2.68, "within_3.48_A": {"per_nm2": 14.1, "mean_A": 3.08}}}, "atoms_at_the_interface": {"TiN": {"Ti": {"atoms": 12, "mean_bader_charge_e": 1.79}, "N": {"atoms": 12, "mean_bader_charge_e": -1.72}}, "upper WSi2": {"W": {"atoms": 6, "mean_bader_charge_e": 0.08}, "Si": {"atoms": 12, "mean_bader_charge_e": -0.16}}}}, "the leads' deeper relaxed planes": {"lower WSi2": {"W": {"atoms": 12, "mean_bader_charge_e": 0.11}, "Si": {"atoms": 24, "mean_bader_charge_e": -0.05}}, "upper WSi2": {"W": {"atoms": 12, "mean_bader_charge_e": 0.11}, "Si": {"atoms": 24, "mean_bader_charge_e": -0.05}}}, "net_bader_charge_e_per_nm2": {"lower WSi2": -1.2, "TiN": 2.5, "upper WSi2": -1.2}}, "notes": ["In r²SCAN, PBEsol, LAK and PBEsol+SOC: a crystal has few channels. "], "structure": {"about": "The relaxed slab. Its first 36 atoms and its next 36 are perfect crystal, which the lower and the upper lead continue.", "cell_A": [[9.0121, 0.0, 0.0], [-2.5571, 11.841, 0.0], [0.0, 0.0, 43.0]], "atoms_A": [["Si", 4.7, 5.027, 8.771], ["Si", 2.346, 8.974, 8.771], ["Si", 2.548, 1.08, 8.771], ["Si", 0.194, 5.027, 8.771], ["Si", 6.852, 8.974, 8.771], ["Si", 7.054, 1.08, 8.771], ["Si", 2.393, 6.331, 8.771], ["Si", 0.038, 10.278, 8.771], ["Si", 0.241, 2.384, 8.771], ["Si", 6.899, 6.331, 8.771], ["Si", 4.544, 10.278, 8.771], ["Si", 4.747, 2.384, 8.771], ["W", 2.471, 3.705, 8.771], ["W", 0.116, 7.652, 8.771], ["W", -2.238, 11.599, 8.771], ["W", 6.977, 3.705, 8.771], ["W", 4.622, 7.652, 8.771], ["W", 2.268, 11.599, 8.771], ["Si", 5.877, 3.053, 6.5], ["Si", 3.523, 7.0, 6.5], ["Si", 1.168, 10.947, 6.5], ["Si", 1.371, 3.053, 6.5], ["Si", -0.983, 7.0, 6.5], ["Si", 5.675, 10.947, 6.5], ["Si", 3.57, 4.357, 6.5], ["Si", 1.216, 8.304, 6.5], ["Si", 1.418, 0.41, 6.5], ["Si", -0.936, 4.357, 6.5], ["Si", 5.722, 8.304, 6.5], ["Si", 5.924, 0.41, 6.5], ["W", 3.648, 1.732, 6.5], ["W", 1.293, 5.679, 6.5], ["W", -1.061, 9.626, 6.5], ["W", 8.154, 1.732, 6.5], ["W", 5.799, 5.679, 6.5], ["W", 3.445, 9.626, 6.5], ["W", 5.504, 4.064, 33.941], ["W", 3.149, 8.011, 33.941], ["W", 3.352, 0.117, 33.941], ["W", 0.998, 4.064, 33.941], ["W", -1.357, 8.011, 33.941], ["W", 7.858, 0.117, 33.941], ["Si", 5.426, 6.69, 33.941], ["Si", 3.071, 10.637, 33.941], ["Si", 3.274, 2.743, 33.941], ["Si", 0.92, 6.69, 33.941], ["Si", -1.435, 10.637, 33.941], ["Si", 7.78, 2.743, 33.941], ["Si", 7.733, 5.386, 33.941], ["Si", 5.379, 9.333, 33.941], ["Si", 5.581, 1.439, 33.941], ["Si", 3.227, 5.386, 33.941], ["Si", 0.873, 9.333, 33.941], ["Si", 1.075, 1.439, 33.941], ["W", 4.326, 6.038, 36.212], ["W", 1.972, 9.985, 36.212], ["W", 2.175, 2.091, 36.212], ["W", -0.18, 6.038, 36.212], ["W", 6.478, 9.985, 36.212], ["W", 6.681, 2.091, 36.212], ["Si", 4.249, 8.663, 36.212], ["Si", 4.451, 0.769, 36.212], ["Si", 2.097, 4.716, 36.212], ["Si", -0.257, 8.663, 36.212], ["Si", -0.055, 0.769, 36.212], ["Si", 6.603, 4.716, 36.212], ["Si", 6.556, 7.359, 36.212], ["Si", 4.202, 11.306, 36.212], ["Si", 4.404, 3.412, 36.212], ["Si", 2.05, 7.359, 36.212], ["Si", -0.305, 11.306, 36.212], ["Si", -0.102, 3.412, 36.212], ["Ti", 3.176, 1.646, 18.067], ["Ti", 0.041, 1.596, 18.211], ["Ti", 6.114, 1.676, 17.816], ["Ti", 3.352, 4.694, 18.114], ["Ti", 0.19, 4.597, 18.161], ["Ti", 6.319, 4.556, 18.186], ["Ti", 3.483, 7.73, 18.1], ["Ti", 0.323, 7.569, 17.908], ["Ti", 6.49, 7.559, 17.847], ["Ti", 3.493, 10.655, 18.124], ["Ti", 0.5, 10.555, 18.228], ["Ti", 6.462, 10.534, 18.261], ["N", 1.657, 3.09, 18.078], ["N", 7.675, 3.105, 18.337], ["N", 4.722, 3.158, 18.315], ["N", 1.781, 6.047, 17.961], ["N", -1.165, 6.085, 18.276], ["N", 4.892, 6.09, 18.009], ["N", 1.92, 9.075, 18.204], ["N", -1.062, 9.157, 18.012], ["N", 4.985, 9.09, 18.243], ["N", 4.603, 0.196, 18.357], ["N", 1.609, 0.214, 18.238], ["N", 7.548, 0.179, 18.304], ["Ti", 1.698, 3.12, 20.285], ["Ti", 7.679, 3.101, 20.347], ["Ti", 4.702, 3.121, 20.328], ["Ti", 1.832, 6.126, 20.121], ["Ti", -1.178, 6.118, 20.285], ["Ti", 4.849, 6.131, 20.214], ["Ti", 1.953, 9.06, 20.231], ["Ti", -1.076, 9.04, 20.298], ["Ti", 4.928, 9.052, 20.293], ["Ti", 4.6, 0.21, 20.376], ["Ti", 1.601, 0.214, 20.302], ["Ti", 7.574, 0.193, 20.347], ["N", 0.273, 4.624, 20.225], ["N", 6.263, 4.624, 20.297], ["N", 3.268, 4.63, 20.207], ["N", 0.386, 7.589, 20.18], ["N", 6.394, 7.587, 20.224], ["N", 3.385, 7.582, 20.193], ["N", 0.474, 10.542, 20.28], ["N", 6.487, 10.551, 20.319], ["N", 3.486, 10.545, 20.295], ["N", 3.148, 1.67, 20.326], ["N", 0.131, 1.654, 20.308], ["N", 6.144, 1.665, 20.418], ["Ti", 0.295, 4.669, 22.365], ["Ti", 6.275, 4.65, 22.427], ["Ti", 3.272, 4.65, 22.385], ["Ti", 0.399, 7.578, 22.365], ["Ti", 6.372, 7.556, 22.408], ["Ti", 3.373, 7.56, 22.336], ["Ti", 0.487, 10.56, 22.418], ["Ti", 6.493, 10.572, 22.413], ["Ti", 3.463, 10.551, 22.482], ["Ti", 3.124, 1.639, 22.497], ["Ti", 0.14, 1.652, 22.427], ["Ti", 6.142, 1.644, 22.592], ["N", -1.169, 6.116, 22.403], ["N", 4.825, 6.101, 22.385], ["N", 1.829, 6.105, 22.294], ["N", -1.071, 9.061, 22.392], ["N", 4.943, 9.07, 22.431], ["N", 1.93, 9.067, 22.417], ["N", 1.579, 0.184, 22.486], ["N", 7.587, 0.181, 22.533], ["N", 4.588, 0.188, 22.519], ["N", 1.71, 3.147, 22.415], ["N", 7.701, 3.146, 22.487], ["N", 4.706, 3.141, 22.505], ["Ti", -1.08, 6.174, 24.5], ["Ti", 4.798, 6.125, 24.647], ["Ti", 1.859, 6.094, 24.896], ["Ti", -1.047, 9.078, 24.45], ["Ti", 4.917, 9.056, 24.484], ["Ti", 1.923, 8.956, 24.588], ["Ti", 1.482, 0.211, 24.87], ["Ti", 7.651, 0.202, 24.804], ["Ti", 4.487, 0.04, 24.611], ["Ti", 1.655, 3.213, 24.526], ["Ti", 7.784, 3.175, 24.552], ["Ti", 4.625, 3.079, 24.595], ["N", 6.364, 7.556, 24.47], ["N", 3.37, 7.575, 24.355], ["N", 0.425, 7.591, 24.408], ["N", 6.478, 10.454, 24.7], ["N", 3.496, 10.537, 24.508], ["N", 0.431, 10.522, 24.469], ["N", 0.127, 1.686, 24.437], ["N", 6.194, 1.724, 24.751], ["N", 3.083, 1.68, 24.703], ["N", 0.299, 4.665, 24.375], ["N", 6.315, 4.68, 24.633], ["N", 3.252, 4.612, 24.397], ["W", 6.479, 10.056, 26.977], ["W", 6.647, 2.049, 26.998], ["W", 4.324, 6.053, 27.283], ["W", 1.986, 9.973, 27.315], ["W", 2.271, 2.046, 27.119], ["W", -0.235, 6.036, 27.262], ["Si", -0.042, 0.859, 27.095], ["Si", 6.531, 4.795, 26.597], ["Si", 4.242, 8.634, 27.117], ["Si", 4.486, 0.686, 27.261], ["Si", 2.091, 4.68, 27.093], ["Si", -0.255, 8.624, 27.102], ["Si", -0.211, 11.219, 27.198], ["Si", -0.109, 3.437, 27.078], ["Si", 6.563, 7.348, 27.089], ["Si", 4.184, 11.261, 27.193], ["Si", 4.413, 3.513, 27.235], ["Si", 2.006, 7.407, 27.114], ["W", 7.872, 0.131, 29.373], ["W", 5.503, 4.033, 29.463], ["W", 3.152, 8.011, 29.435], ["W", 3.343, 0.127, 29.441], ["W", 1.002, 4.031, 29.393], ["W", -1.37, 8.048, 29.432], ["Si", 7.767, 2.767, 29.321], ["Si", 5.453, 6.677, 29.398], ["Si", 3.092, 10.628, 29.441], ["Si", 3.276, 2.74, 29.393], ["Si", 0.916, 6.686, 29.392], ["Si", -1.44, 10.64, 29.374], ["Si", 1.082, 1.436, 29.369], ["Si", 7.696, 5.378, 29.374], ["Si", 5.388, 9.327, 29.34], ["Si", 5.596, 1.454, 29.398], ["Si", 3.202, 5.392, 29.413], ["Si", 0.861, 9.311, 29.418], ["W", 6.692, 2.081, 31.677], ["W", 4.325, 6.04, 31.69], ["W", 1.973, 9.987, 31.689], ["W", 2.171, 2.088, 31.679], ["W", -0.184, 6.031, 31.677], ["W", 6.472, 9.995, 31.675], ["Si", 6.61, 4.72, 31.685], ["Si", 4.259, 8.664, 31.666], ["Si", 4.46, 0.771, 31.685], ["Si", 2.094, 4.714, 31.671], ["Si", -0.259, 8.664, 31.673], ["Si", -0.049, 0.777, 31.668], ["Si", -0.111, 3.409, 31.657], ["Si", 6.55, 7.357, 31.672], ["Si", 4.206, 11.308, 31.674], ["Si", 4.401, 3.41, 31.656], ["Si", 2.046, 7.353, 31.673], ["Si", -0.313, 11.302, 31.679], ["W", -1.062, 9.553, 15.736], ["W", 1.328, 5.721, 15.714], ["W", 3.65, 1.716, 15.43], ["W", 3.431, 9.637, 15.397], ["W", 5.704, 5.723, 15.594], ["W", 8.21, 1.733, 15.45], ["Si", -0.995, 6.91, 15.617], ["Si", 1.444, 2.976, 16.118], ["Si", 1.176, 10.975, 15.595], ["Si", 3.489, 7.083, 15.451], ["Si", 5.884, 3.089, 15.619], ["Si", 5.673, 10.985, 15.608], ["Si", 5.628, 8.39, 15.515], ["Si", -0.927, 4.331, 15.634], ["Si", 1.412, 0.42, 15.632], ["Si", 1.234, 8.349, 15.52], ["Si", 3.561, 4.256, 15.477], ["Si", 5.968, 0.361, 15.599], ["W", 0.102, 7.638, 13.339], ["W", 2.472, 3.736, 13.25], ["W", 2.266, 11.599, 13.278], ["W", 4.632, 7.642, 13.272], ["W", 6.973, 3.738, 13.319], ["W", -2.225, 11.562, 13.281], ["Si", 0.208, 5.002, 13.391], ["Si", 2.521, 1.092, 13.316], ["Si", 2.325, 8.982, 13.271], ["Si", 4.698, 5.029, 13.319], ["Si", 7.059, 1.083, 13.32], ["Si", 6.857, 8.97, 13.338], ["Si", 6.892, 6.333, 13.344], ["Si", 0.279, 2.391, 13.339], ["Si", 0.03, 10.283, 13.372], ["Si", 2.378, 6.315, 13.314], ["Si", 4.773, 2.377, 13.299], ["Si", 4.557, 10.299, 13.295], ["W", 1.282, 5.688, 11.036], ["W", 3.65, 1.729, 11.023], ["W", 3.444, 9.623, 11.023], ["W", 5.803, 5.681, 11.034], ["W", 8.159, 1.738, 11.035], ["W", -1.055, 9.615, 11.038], ["Si", 1.365, 3.049, 11.027], ["Si", 1.158, 10.946, 11.046], ["Si", 3.514, 6.998, 11.028], ["Si", 5.881, 3.055, 11.042], ["Si", 5.676, 10.946, 11.04], ["Si", -0.989, 6.992, 11.044], ["Si", -0.926, 4.36, 11.056], ["Si", 1.425, 0.412, 11.04], ["Si", 1.211, 8.302, 11.038], ["Si", 3.573, 4.359, 11.056], ["Si", 5.928, 0.416, 11.039], ["Si", 5.73, 8.308, 11.033]]}, "run_times": ["r²SCAN relaxation of a bulk crystal, in our DFT code (3 atoms): 10 s on 16 vCPUs (AMD EPYC).", "r²SCAN relaxation of a bulk crystal, in our DFT code (2 atoms): 6 s on 8 vCPUs (AMD EPYC).", "r²SCAN relaxation of the bulk crystals on their common plane lattice, in our DFT code (3 atoms): 57 s on 16 vCPUs (AMD EPYC).", "search for the stack's forms with the learned potentials PET-MAD-XS and PET-MAD, 2 runs (276 atoms): 1,337 to 1,568 s each on 16 vCPUs (Intel Xeon).", "r²SCAN relaxation of the stack, in our DFT code, 6 runs (273 to 276 atoms): 75 to 155 s each on one H100.", "r²SCAN single point of a strained bulk crystal, in our DFT code (3 atoms): 161 s on 16 vCPUs (Intel Xeon).", "r²SCAN single point, in our DFT code, 3 runs (186 to 276 atoms): 103 to 162 s each on one H100.", "r²SCAN relaxation of one of the parted halves, in our DFT code (186 atoms): 861 s on 32 vCPUs (Intel Xeon).", "PBEsol relaxation of a bulk crystal, in our DFT code (3 atoms): 25 s on 16 vCPUs (AMD EPYC).", "PBEsol single point, in our DFT code, 2 runs (186 to 276 atoms): 59 to 78 s each on one H100.", "RPBE relaxation of a bulk crystal, in our DFT code (3 atoms): 16 s on 16 vCPUs (AMD EPYC).", "RPBE single point, in our DFT code, 2 runs (186 to 276 atoms): 55 to 86 s each on one H100.", "r²SCAN relaxation of one of the parted halves, in our DFT code (90 atoms): 318 s on 16 vCPUs (Intel Xeon).", "r²SCAN single point, in our DFT code (90 atoms): 2,401 s on 16 vCPUs (Intel Xeon).", "PBEsol single point, in our DFT code (90 atoms): 1,752 s on 16 vCPUs (Intel Xeon).", "RPBE single point, in our DFT code (90 atoms): 1,404 s on 16 vCPUs (Intel Xeon).", "r²SCAN transmission in our DFT code, 2 runs (456 atoms): 237 to 239 s each on one H100.", "PBEsol transmission in our DFT code (456 atoms): 210 s on one H100.", "LAK transmission in our DFT code (456 atoms): 283 s on one H100.", "transmission in our DFT code, with no result as it ran out of memory: 182 s on one H100.", "PBEsol+SOC transmission in our DFT code, in which at least one calculation stopped for want of memory, 2 runs: 6 to 7 s each on 32 vCPUs (Intel Xeon).", "PBEsol+SOC transmission in our DFT code (456 atoms): 1,816 s on one H100.", "transmission in our DFT code, with no result as it passed its time limit: 7,204 s on one H100."]}